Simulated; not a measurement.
{"formula": "Ca2CrVO6", "space_group": "P2_1/c", "property": "infrared spectrum", "method": {"name": "r²SCAN+U (U = 1 eV on Cr and 1 eV on V), from the harmonic vibrations at Γ and the Born charges, with those charges from Berry phases, and with the electronic permittivity in HSE06", "program": "dft", "known_error": "In our tests of r²SCAN on 200 measured infrared and Raman lines of 41 crystals, half of the frequencies were within 1.6% and nine in ten within 7%, soft ones worst, but no intensity was compared with a measurement; none of those tests was on a magnet."}, "notes": ["In our tests HSE06's electronic permittivity was 5% below the measured one in MnO, and 7 to 25% below PBEsol+U's in four oxides.", "By symmetry, the optical modes are 12Ag + 12Bg, seen in Raman spectra alone; and 17Au + 16Bu, seen in infrared spectra alone.", "Only a few kinds of bond are examined in naming a mode's motion, so it may also stretch others.", "The lines are at their harmonic, transverse frequencies. Stability away from Γ wasn't calculated. Intensities are areas, averaged over directions and for a mole of the formula as it's written. A relative one has the largest as 100, and is null where symmetry forbids the line. Brackets give the direction of the field that is absorbed. Only the main shares of the kinetic energy are given.", "The remaining notes are on the crystal's structure and ground state.", "In our tests on oxides, the gap in r²SCAN with a U missed measured ones by 0.5 eV on average, and was about as often too wide as too narrow.", "r²SCAN+U can choose the wrong magnetic order, or give one to a crystal that really has none."], "structure": {"cell": {"a": 5.29, "b": 5.354, "c": 9.18, "beta": 125.14}, "sites": [["Ca", "4e", 0.2569, 0.0397, 0.7495], ["Cr", "2a", 0, 0, 0], ["V", "2d", 0.5, 0, 0.5], ["O", "4e", 0.1872, 0.014, 0.2559], ["O", "4e", 0.2522, 0.7057, 0.0352], ["O", "4e", 0.332, 0.2174, 0.0364]], "relaxed_in": "r²SCAN+U (U = 1 eV on Cr and 1 eV on V)", "starting_structure": "a calculated one from the Alexandria database"}, "values": {"infrared_active_lines": 33, "strongest_line_cm-1": 270, "its_intensity_km_per_mol": 3844, "total_intensity_km_per_mol": 18425, "highest_polar_longitudinal_frequency_cm-1": 794, "lines": [{"frequency_cm-1": 127, "symmetry": "Bu (⊥ b)", "relative_intensity": 1, "raman_active": false, "kinetic_energy": "Ca 63%, V 33%"}, {"frequency_cm-1": 129, "symmetry": "Au (∥ b)", "relative_intensity": 0, "raman_active": false, "kinetic_energy": "Ca 49%, V 41%"}, {"frequency_cm-1": 138, "symmetry": "Au (∥ b)", "relative_intensity": 4, "raman_active": false, "kinetic_energy": "Ca 71%, O 22%"}, {"frequency_cm-1": 156, "symmetry": "Ag", "relative_intensity": null, "raman_active": true, "kinetic_energy": "O 56%, Ca 44%"}, {"frequency_cm-1": 161, "symmetry": "Ag", "relative_intensity": null, "raman_active": true, "kinetic_energy": "Ca 59%, O 41%"}, {"frequency_cm-1": 173, "symmetry": "Bg", "relative_intensity": null, "raman_active": true, "kinetic_energy": "Ca 61%, O 39%"}, {"frequency_cm-1": 174, "symmetry": "Bu (⊥ b)", "relative_intensity": 6, "raman_active": false, "kinetic_energy": "O 40%, Cr 33%, V 17%"}, {"frequency_cm-1": 184, "symmetry": "Bg", "relative_intensity": null, "raman_active": true, "kinetic_energy": "O 73%, Ca 27%"}, {"frequency_cm-1": 190, "symmetry": "Au (∥ b)", "relative_intensity": 0, "raman_active": false, "kinetic_energy": "Ca 37%, Cr 28%, O 23%"}, {"frequency_cm-1": 194, "symmetry": "Bg", "relative_intensity": null, "raman_active": true, "kinetic_energy": "O 84%, Ca 16%"}, {"frequency_cm-1": 207, "symmetry": "Bu (⊥ b)", "relative_intensity": 13, "raman_active": false, "kinetic_energy": "Ca 61%, O 19%"}, {"frequency_cm-1": 212, "symmetry": "Au (∥ b)", "relative_intensity": 4, "raman_active": false, "kinetic_energy": "V 51%, Cr 31%"}, {"frequency_cm-1": 212, "symmetry": "Ag", "relative_intensity": null, "raman_active": true, "kinetic_energy": "Ca 94%"}, {"frequency_cm-1": 222, "symmetry": "Au (∥ b)", "relative_intensity": 16, "raman_active": false, "kinetic_energy": "Ca 62%, O 25%"}, {"frequency_cm-1": 224, "symmetry": "Bu (⊥ b)", "relative_intensity": 6, "raman_active": false, "kinetic_energy": "Ca 60%, O 21%"}, {"frequency_cm-1": 228, "symmetry": "Bg", "relative_intensity": null, "raman_active": true, "kinetic_energy": "Ca 94%"}, {"frequency_cm-1": 248, "symmetry": "Ag", "relative_intensity": null, "raman_active": true, "kinetic_energy": "Ca 80%, O 20%"}, {"frequency_cm-1": 251, "symmetry": "Bg", "relative_intensity": null, "raman_active": true, "kinetic_energy": "Ca 79%, O 21%"}, {"frequency_cm-1": 267, "symmetry": "Au (∥ b)", "relative_intensity": 47, "raman_active": false, "kinetic_energy": "O 39%, Cr 35%, V 20%"}, {"frequency_cm-1": 270, "symmetry": "Bu (⊥ b)", "relative_intensity": 100, "raman_active": false, "kinetic_energy": "O 51%, V 31%, Cr 17%"}, {"frequency_cm-1": 281, "symmetry": "Ag", "relative_intensity": null, "raman_active": true, "kinetic_energy": "O 88%"}, {"frequency_cm-1": 283, "symmetry": "Au (∥ b)", "relative_intensity": 2, "raman_active": false, "kinetic_energy": "O 62%, Cr 25%"}, {"frequency_cm-1": 286, "symmetry": "Bu (⊥ b)", "relative_intensity": 38, "raman_active": false, "kinetic_energy": "O 62%, Cr 18%, V 17%"}, {"frequency_cm-1": 297, "symmetry": "Au (∥ b)", "relative_intensity": 42, "raman_active": false, "kinetic_energy": "O 68%, Cr 20%"}, {"frequency_cm-1": 315, "symmetry": "Bu (⊥ b)", "relative_intensity": 41, "raman_active": false, "kinetic_energy": "O 70%"}, {"frequency_cm-1": 317, "symmetry": "Ag", "relative_intensity": null, "raman_active": true, "kinetic_energy": "O 91%"}, {"frequency_cm-1": 322, "symmetry": "Bu (⊥ b)", "relative_intensity": 26, "raman_active": false, "kinetic_energy": "O 50%, Cr 19%, V 16%"}, {"frequency_cm-1": 324, "symmetry": "Au (∥ b)", "relative_intensity": 15, "raman_active": false, "kinetic_energy": "O 73%"}, {"frequency_cm-1": 338, "symmetry": "Au (∥ b)", "relative_intensity": 2, "raman_active": false, "kinetic_energy": "O 87%"}, {"frequency_cm-1": 345, "symmetry": "Bu (⊥ b)", "relative_intensity": 21, "raman_active": false, "kinetic_energy": "O 82%"}, {"frequency_cm-1": 350, "symmetry": "Bg", "relative_intensity": null, "raman_active": true, "kinetic_energy": "O 82%, Ca 18%"}, {"frequency_cm-1": 361, "symmetry": "Au (∥ b)", "relative_intensity": 1, "raman_active": false, "kinetic_energy": "O 56%, Ca 20%, V 15%"}, {"frequency_cm-1": 386, "symmetry": "Ag", "relative_intensity": null, "raman_active": true, "kinetic_energy": "O 99%"}, {"frequency_cm-1": 387, "symmetry": "Bu (⊥ b)", "relative_intensity": 0, "raman_active": false, "kinetic_energy": "O 77%, Cr 18%"}, {"frequency_cm-1": 393, "symmetry": "Au (∥ b)", "relative_intensity": 2, "raman_active": false, "kinetic_energy": "Cr 55%, V 39%"}, {"frequency_cm-1": 393, "symmetry": "Bu (⊥ b)", "relative_intensity": 2, "raman_active": false, "kinetic_energy": "Cr 52%, V 34%"}, {"frequency_cm-1": 402, "symmetry": "Bg", "relative_intensity": null, "raman_active": true, "kinetic_energy": "O 98%"}, {"frequency_cm-1": 404, "symmetry": "Bu (⊥ b)", "relative_intensity": 7, "raman_active": false, "kinetic_energy": "Cr 48%, V 41%"}, {"frequency_cm-1": 466, "symmetry": "Ag", "relative_intensity": null, "raman_active": true, "kinetic_energy": "O 100%"}, {"frequency_cm-1": 469, "symmetry": "Au (∥ b)", "relative_intensity": 2, "raman_active": false, "kinetic_energy": "O 41%, V 28%, Cr 23%"}, {"frequency_cm-1": 470, "symmetry": "Bg", "relative_intensity": null, "raman_active": true, "kinetic_energy": "O 99%"}, {"frequency_cm-1": 475, "symmetry": "Ag", "relative_intensity": null, "raman_active": true, "kinetic_energy": "O 100%"}, {"frequency_cm-1": 475, "symmetry": "Bu (⊥ b)", "relative_intensity": 0, "raman_active": false, "kinetic_energy": "O 42%, V 30%, Cr 17%"}, {"frequency_cm-1": 497, "symmetry": "Bg", "relative_intensity": null, "raman_active": true, "kinetic_energy": "O 100%"}, {"frequency_cm-1": 513, "symmetry": "Au (∥ b)", "relative_intensity": 0, "raman_active": false, "kinetic_energy": "O 97%", "motion": "stretches V–O and Cr–O"}, {"frequency_cm-1": 522, "symmetry": "Bu (⊥ b)", "relative_intensity": 0, "raman_active": false, "kinetic_energy": "O 94%", "motion": "stretches Cr–O"}, {"frequency_cm-1": 541, "symmetry": "Au (∥ b)", "relative_intensity": 3, "raman_active": false, "kinetic_energy": "O 97%", "motion": "stretches Cr–O and V–O"}, {"frequency_cm-1": 547, "symmetry": "Au (∥ b)", "relative_intensity": 16, "raman_active": false, "kinetic_energy": "O 79%"}, {"frequency_cm-1": 554, "symmetry": "Au (∥ b)", "relative_intensity": 5, "raman_active": false, "kinetic_energy": "O 72%, V 16%"}, {"frequency_cm-1": 561, "symmetry": "Bg", "relative_intensity": null, "raman_active": true, "kinetic_energy": "O 100%", "motion": "stretches Cr–O and V–O"}, {"frequency_cm-1": 563, "symmetry": "Bu (⊥ b)", "relative_intensity": 31, "raman_active": false, "kinetic_energy": "O 99%", "motion": "stretches Cr–O and V–O"}, {"frequency_cm-1": 567, "symmetry": "Ag", "relative_intensity": null, "raman_active": true, "kinetic_energy": "O 100%", "motion": "stretches Cr–O and V–O"}, {"frequency_cm-1": 567, "symmetry": "Bu (⊥ b)", "relative_intensity": 23, "raman_active": false, "kinetic_energy": "O 98%", "motion": "stretches Cr–O and V–O"}, {"frequency_cm-1": 576, "symmetry": "Ag", "relative_intensity": null, "raman_active": true, "kinetic_energy": "O 100%", "motion": "stretches Cr–O and V–O"}, {"frequency_cm-1": 713, "symmetry": "Bg", "relative_intensity": null, "raman_active": true, "kinetic_energy": "O 98%", "motion": "stretches Cr–O and V–O"}, {"frequency_cm-1": 758, "symmetry": "Bg", "relative_intensity": null, "raman_active": true, "kinetic_energy": "O 100%", "motion": "stretches V–O and Cr–O"}, {"frequency_cm-1": 777, "symmetry": "Ag", "relative_intensity": null, "raman_active": true, "kinetic_energy": "O 100%", "motion": "stretches V–O and Cr–O"}]}, "ground_state": {"method": "r²SCAN+U", "program": "dft", "energy_above_hull_meV_per_atom": 41, "magnetic_order": "antiferromagnetic"}, "notes_on_the_results": {"notes": ["The Born charges, as means over directions and each element's atoms, are 2.48 for Ca, 3.97 for Cr, 8.56 for V and −2.92 for O. A line's dipole needn't follow from the mean Born charges, since their principal values run from −5.30 to −1.65 for O."]}, "run_times": {"this_property": ["r²SCAN+U finite-difference Γ-point phonons with their ground state (20 atoms, 96 k-points, spin-polarised): 31 min on 16 vCPUs (Intel Xeon).", "r²SCAN+U single point with Berry-phase polarisation, 31 runs (20 atoms, 245 k-points, spin-polarised): 29 s to 2.4 min each on 16 vCPUs, summing to 39 min.", "HSE06 single point (20 atoms, 36 k-points, spin-polarised): 77 s on 16 vCPUs (Intel Xeon).", "HSE06 DFPT permittivity and Born charges with their ground state (20 atoms, 36 k-points, further k-points of its own for the field's response, spin-polarised): 15 min on 32 vCPUs (Intel Xeon).", "Together these used 27 vCPU-hours."]}}